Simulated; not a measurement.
{"formula": "TmPtSb", "space_group": "F-43m", "property": "Raman spectrum", "method": {"name": "harmonic modes at Γ, from force constants, Born charges and Raman tensors by perturbation theory in r²SCAN, with Placzek's formula for a powder's areas at 532 nm and 300 K, off resonance", "program": "Our DFT code, with our own scripts for the modes, their symmetries and their areas", "known_error": "In our tests on 40 insulators, half of 110 measured Raman lines were met within 1.4%, and nine in ten within 7%."}, "notes": ["Strongest means of largest area. Widths aren't calculated, and a narrow line may stand taller.", "Only a few kinds of bond are examined in naming a mode's motion, so it may also stretch others.", "Polar modes are given at their transverse frequencies, with only the Raman area that is scattered within about 15 cm⁻¹ of those. Their longitudinal and oblique waves scatter at other frequencies, and are left out of the lines, the total and the shares.", "Our tests of these vibrations against measurement had no crystal with a partly filled 4f shell in the core.", "Stability away from Γ wasn't calculated.", "The values leave out spin–orbit coupling.", "The remaining notes are on the crystal's structure and ground state.", "Tm is calculated as trivalent, with its 4f electrons held in the core, so their moment and levels are left out. Its PAW file is pslibrary's, regenerated with an added f projector that was set by agreement with VASP.", "Tm's empty 4f level may really lie below the conduction band, and narrow the gap.", "The ground state's band edges weren't searched for again with spin–orbit coupling, so its gap with that may be too wide. The ground state's two gaps alone don't show whether spin–orbit coupling has inverted the bands.", "With spin–orbit coupling a gap in r²SCAN is usually too narrow, unless the bands are inverted, so it needn't be nearer the real one than the gap without.", "The ground state's values with spin–orbit coupling are our DFT code's without it, plus the changes that VASP finds in r²SCAN, since our DFT code can't add it with our PAW files that hold 4f electrons in the core."], "caution": "Some of these results are doubtful; see the notes after them.", "structure": {"cell": {"a": 6.511}, "sites": [["Tm", "4a", 0, 0, 0], ["Pt", "4c", 0.25, 0.25, 0.25], ["Sb", "4b", 0.5, 0.5, 0.5]], "relaxed_in": "r²SCAN", "starting_structure": "a calculated one from the Materials Project"}, "values": {"lines_allowed_by_symmetry": 2, "strongest_line_cm-1": null, "strongest_line_percent_of_area": null, "strongest_line_efficiency_1e-9_per_cm_per_sr": null, "total_efficiency_1e-9_per_cm_per_sr": null, "lines": [{"frequency_cm-1": 131, "symmetry": "T2", "area_percent_of_strongest": null, "kinetic_energy_and_motion": "Pt 59%, Sb 25%, Tm 16%; stretches Pt–Sb"}, {"frequency_cm-1": 150, "symmetry": "T2", "area_percent_of_strongest": null, "kinetic_energy_and_motion": "Sb 50%, Tm 49%"}], "optical_modes_by_where_symmetry_allows_them": {"Raman and infrared": "2T2"}, "mean_electronic_permittivity": null}, "ground_state": {"method": "r²SCAN", "program": "our DFT code", "energy_above_hull_meV_per_atom": 0, "magnetic_order_without_4f_moments": "none"}, "notes_on_the_results": {"notes": ["In r²SCAN the crystal has almost no gap, so any laser would be in resonance.", "In r²SCAN the least direct gap is only 0.29 eV, under our limit of 0.3 eV, below which the response to a field may not be converged.", "In r²SCAN the least direct gap is only 0.29 eV, under our limit of 0.7 eV, below which a response of third order depends strongly on the gap, and may not be converged. So the lines' areas, the permittivity and any longitudinal frequency are unsettled, and nothing that rests on them counts as a value.", "By the unsettled areas, the line of largest area, at 131 cm⁻¹ and of symmetry T2, has an efficiency of 171015 × 10⁻⁹ per cm and steradian, and 65% of the area of all the transverse lines. Together, they have 263700 × 10⁻⁹ per cm and steradian.", "With a least direct gap of only 0.29 eV in r²SCAN, the Raman strengths are rough, and in our test a gap of 1.2 eV gave ZnO the wrong strongest line. They grow fast as a gap narrows, so any error in the gap shows in them, and a laser of 2.33 eV that is near the real gap, or above it, gives other strengths, by resonance.", "The remaining notes are on the crystal's structure and ground state.", "Without spin–orbit coupling, a narrow gap in r²SCAN of a compound of Sb, Te, Hg or Tl can be too wide as well as too narrow."]}, "run_times": {"this_property": ["Our DFT code, r²SCAN DFPT Γ-point phonons with their ground state (3 atoms, 8×8×8 k-mesh): 67 s on 4 vCPUs (AMD EPYC).", "Our DFT code, r²SCAN DFPT Γ-point phonons, permittivity and Born charges with their ground state (3 atoms, 8×8×8 k-mesh, 10×10×10 non-uniform k-mesh for the field's response in a reduced basis): 2.1 min on 4 vCPUs (AMD EPYC).", "Our DFT code, r²SCAN DFPT Raman tensors and χ⁽²⁾ with their ground state (3 atoms, 5×5×5 k-mesh, 8×8×8 non-uniform k-mesh for the field's response in a reduced basis): 2.2 min on 16 vCPUs (AMD EPYC).", "Together these used 48 vCPU-minutes."]}}